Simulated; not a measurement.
{"material": "amorphous Y₀.₆Zr₀.₄O₁.₇ on InGaP₂", "family": "amorphous insulators on silicon, germanium and other cubic channels", "design": {"channel": "InGaP2", "host": "Y", "guest": "Zr", "share": 0.4, "nitrogen": 0}, "what": "one periodic stack of amorphous Y₀.₆Zr₀.₄O₁.₇ and InGaP₂(001), with two interfaces", "formula": "Ga24In24Y28Zr19O92P40", "method": "A stack is periodic, with two abrupt interfaces on InGaP₂(001), and has no native oxide, interlayer, hydrogen or fixed charge. Both of the channel's faces end in Ga and In. The insulator has just enough extra anions to take the electrons of the faces' cut bonds. The channel is an unstrained, ordered cell of eight atoms, and not a random alloy. The insulator was melted and quenched between the faces by the learned potential PET-MAD, with every mass set to 25 u, under restraints that keep the channel whole, its back bonds free of anions, the anions apart and the film unpolarised. Then r²SCAN relaxed it for up to about eight steps at one k-point, with the channel's inner planes held, and lined up the two sides by the potentials at their atoms. The insulator's edges are medians over 6 cells of the glass alone, which PET-MAD quenched and r²SCAN relaxed. They are from PBE0 with 1/ε∞ of exact exchange, in one snapshot of PET-MAD's zero-point and 300 K vibrations. The channel's edges are HSE06's at r²SCAN's lattice, with the valence edge raised as spin–orbit coupling raises r²SCAN's. The code is our DFT code, but for the channel's lattice and spin–orbit shift and the glass's ε∞, which are VASP's.", "check_against_measurements": {"summary": "This method failed its check, against internal photoemission from one group on 12 channels and photoemission from seven groups on silicon. Between channels, a change in the insulator's conduction edge over the channel's valence edge was 0.68 eV off (root mean square), where 0.5 was allowed and predicting no change gives 0.70. A change of insulator was 0.69 eV off for electrons, against 0.64, and 0.87 for holes, against 0.92. Without silica, both were about twice as far off as predicting no change. Against internal photoemission, the conduction edges of insulators other than silica lay 0.5 eV too low on silicon, on average, and 0.5 eV too high on germanium. Barriers for holes were 0.7 eV too high on average, and Al₂O₃'s and HfO₂'s on silicon 0.9 to 2.3 eV too high. Nine of the alloy channels weren't compared, SiGe among them. The channel's gap, which the barrier for electrons subtracts, is unchecked, as are the density, the permittivity and the bonds.", "properties": {}}, "caveats": ["The potential feels no long-range field, and it sets where the ions near the interface end up, and so the interface's dipole. Melting eight pairs again in r²SCAN moved their mean barriers by up to 0.7 eV, and the standard errors leave that out.", "A stack has a gap if r²SCAN gives it over 0.3 eV at its one k-point. The others are averaged in, and the mean is unsound if they are the majority.", "By our own rule, a cell is partly crystallised if its cations' strongest Bragg peak is over half a perfect crystal's. Glassy ones have 0.15 to 0.4 of it, and some lie between.", "The hybrid's gaps of these glasses can miss those of real films by about 2 eV either way. Silica's is 9.9 eV against a measured 8.9 (Afanas'ev and Stesmans, 2000)."], "this_stack": {"electron_barrier_ev": 1.596, "hole_barrier_ev": 2.494, "r2scan_gap_at_one_k_point_ev": 1.853}, "mean_of_all_stacks": {"electron_barrier_ev": 1.695, "hole_barrier_ev": 2.395, "percent_with_a_gap": 100.0}, "partly_crystallised": false, "strongest_bragg_peak_of_the_cations": 0.225, "mean_atom_of_the_channel_faces": {"bonds_to_insulator_anions": 2.188, "bonds_to_insulator_cations": 0.0, "bonds_along_the_face": 0.0, "share_with_under_four_bonds": 0.062}, "largest_force_left_ev_angstrom": 0.062, "quench_ps": 13.8, "structure_from_learned_potential": {"lattice_angstrom": [[11.355, 0.0, 0.0], [0.0, 11.355, 0.0], [0.0, 0.0, 31.769]], "sites_fractional": [["Ga", 0.0084, 0.0078, 0.4467], ["In", 0.2215, 0.216, 0.4468], ["Ga", 0.9839, 0.4902, 0.4293], ["In", 0.2958, 0.8131, 0.4552], ["Ga", 0.4954, 0.0205, 0.4469], ["In", 0.7987, 0.276, 0.4568], ["Ga", 0.5291, 0.5154, 0.4478], ["In", 0.7749, 0.7826, 0.4547], ["P", 0.1221, 0.3707, 0.3985], ["P", 0.3858, 0.1412, 0.4005], ["P", 0.1251, 0.8766, 0.4044], ["P", 0.3923, 0.6395, 0.4083], ["P", 0.6309, 0.3714, 0.4057], ["P", 0.8909, 0.1334, 0.4035], ["P", 0.6157, 0.8809, 0.406], ["P", 0.8847, 0.6459, 0.4], ["Ga", 0.0, 0.25, 0.3552], ["In", 0.2536, 0.0036, 0.3574], ["Ga", 0.01, 0.7576, 0.3565], ["In", 0.2626, 0.512, 0.3596], ["Ga", 0.5079, 0.2605, 0.3578], ["In", 0.7506, 0.0042, 0.3594], ["Ga", 0.504, 0.7537, 0.3593], ["In", 0.7509, 0.5037, 0.3578], ["P", 0.1144, 0.125, 0.3127], ["P", 0.3856, 0.375, 0.3127], ["P", 0.1144, 0.625, 0.3127], ["P", 0.3856, 0.875, 0.3127], ["P", 0.6144, 0.125, 0.3127], ["P", 0.8856, 0.375, 0.3127], ["P", 0.6144, 0.625, 0.3127], ["P", 0.8856, 0.875, 0.3127], ["Ga", 0.0, 0.0, 0.2681], ["In", 0.25, 0.25, 0.2681], ["Ga", 0.0, 0.5, 0.2681], ["In", 0.25, 0.75, 0.2681], ["Ga", 0.5, 0.0, 0.2681], ["In", 0.75, 0.25, 0.2681], ["Ga", 0.5, 0.5, 0.2681], ["In", 0.75, 0.75, 0.2681], ["P", 0.1144, 0.375, 0.2234], ["P", 0.3856, 0.125, 0.2234], ["P", 0.1144, 0.875, 0.2234], ["P", 0.3856, 0.625, 0.2234], ["P", 0.6144, 0.375, 0.2234], ["P", 0.8856, 0.125, 0.2234], ["P", 0.6144, 0.875, 0.2234], ["P", 0.8856, 0.625, 0.2234], ["Ga", 0.0, 0.25, 0.1787], ["In", 0.25, 0.0, 0.1787], ["Ga", 0.0, 0.75, 0.1787], ["In", 0.25, 0.5, 0.1787], ["Ga", 0.5, 0.25, 0.1787], ["In", 0.75, 0.0, 0.1787], ["Ga", 0.5, 0.75, 0.1787], ["In", 0.75, 0.5, 0.1787], ["P", 0.1144, 0.125, 0.134], ["P", 0.3856, 0.375, 0.134], ["P", 0.1144, 0.625, 0.134], ["P", 0.3856, 0.875, 0.134], ["P", 0.6144, 0.125, 0.134], ["P", 0.8856, 0.375, 0.134], ["P", 0.6144, 0.625, 0.134], ["P", 0.8856, 0.875, 0.134], ["Ga", 0.997, 0.0044, 0.0876], ["In", 0.2456, 0.2535, 0.0889], ["Ga", 0.9967, 0.4989, 0.0874], ["In", 0.2455, 0.7553, 0.0905], ["Ga", 0.5029, 0.9998, 0.0903], ["In", 0.7574, 0.2449, 0.0846], ["Ga", 0.5047, 0.4945, 0.0901], ["In", 0.752, 0.7477, 0.0876], ["P", 0.1133, 0.379, 0.0411], ["P", 0.3785, 0.1171, 0.0481], ["P", 0.1158, 0.8834, 0.0444], ["P", 0.388, 0.6274, 0.0515], ["P", 0.6123, 0.3666, 0.0407], ["P", 0.8905, 0.119, 0.0338], ["P", 0.6199, 0.8824, 0.0443], ["P", 0.878, 0.614, 0.038], ["Ga", 0.0303, 0.2382, 0.9911], ["In", 0.2613, 0.9951, 0.9958], ["Ga", 0.9936, 0.7613, 0.0038], ["In", 0.265, 0.5029, 0.0042], ["Ga", 0.4648, 0.2489, 0.0006], ["In", 0.7622, 0.969, 0.989], ["Ga", 0.4893, 0.7575, 0.0073], ["In", 0.7017, 0.5198, 0.9914], ["O", 0.4473, 0.1599, 0.9519], ["O", 0.1143, 0.0938, 0.4808], ["O", 0.8349, 0.7429, 0.8853], ["O", 0.9155, 0.4196, 0.4746], ["Y", 0.2736, 0.5879, 0.6965], ["O", 0.4065, 0.7468, 0.5044], ["Y", 0.0288, 0.2847, 0.5324], ["O", 0.388, 0.8505, 0.9762], ["O", 0.744, 0.636, 0.7527], ["O", 0.3034, 0.6009, 0.9507], ["O", 0.5046, 0.0644, 0.7673], ["O", 0.7521, 0.1162, 0.7913], ["Y", 0.6414, 0.1313, 0.7059], ["Y", 0.759, 0.3172, 0.6065], ["O", 0.1148, 0.8056, 0.8741], ["Zr", 0.497, 0.3786, 0.6677], ["O", 0.4973, 0.3978, 0.8578], ["Y", 0.4816, 0.9896, 0.9128], ["O", 0.9768, 0.1817, 0.7616], ["O", 0.6816, 0.8722, 0.5037], ["O", 0.2756, 0.9875, 0.9272], ["O", 0.4658, 0.7966, 0.8911], ["O", 0.6623, 0.4792, 0.9256], ["O", 0.0993, 0.3801, 0.6572], ["Y", 0.7931, 0.0775, 0.8665], ["O", 0.1561, 0.9213, 0.652], ["O", 0.1043, 0.6199, 0.6572], ["Y", 0.4442, 0.4907, 0.9269], ["O", 0.1523, 0.2182, 0.8736], ["O", 0.1627, 0.395, 0.5806], ["Y", 0.9681, 0.2593, 0.6942], ["Zr", 0.6424, 0.9542, 0.7885], ["O", 0.7934, 0.8731, 0.8049], ["O", 0.3698, 0.2613, 0.6416], ["Zr", 0.2927, 0.6908, 0.5479], ["Y", 0.099, 0.1373, 0.8144], ["O", 0.3073, 0.3573, 0.9074], ["O", 0.6318, 0.6258, 0.8518], ["O", 0.0773, 0.8819, 0.7451], ["O", 0.719, 0.9599, 0.7266], ["O", 0.6856, 0.598, 0.564], ["O", 0.911, 0.8397, 0.6416], ["O", 0.1684, 0.1625, 0.9721], ["O", 0.7855, 0.9857, 0.5888], ["O", 0.692, 0.249, 0.8696], ["Y", 0.7502, 0.0407, 0.5257], ["Zr", 0.5532, 0.608, 0.6148], ["O", 0.7802, 0.2759, 0.7209], ["O", 0.4222, 0.5446, 0.6515], ["Zr", 0.1408, 0.0087, 0.7056], ["O", 0.4045, 0.3922, 0.9837], ["O", 0.6451, 0.6019, 0.4765], ["O", 0.1727, 0.5645, 0.7535], ["O", 0.9661, 0.3116, 0.9461], ["Y", 0.4436, 0.6981, 0.8303], ["O", 0.3917, 0.1272, 0.8703], ["Y", 0.2651, 0.7727, 0.9243], ["O", 0.9309, 0.4227, 0.7519], ["O", 0.6474, 0.6889, 0.6626], ["O", 0.8711, 0.8281, 0.9715], ["O", 0.91, 0.9153, 0.4803], ["Y", 0.4956, 0.1362, 0.6052], ["Zr", 0.7904, 0.5226, 0.5217], ["O", 0.5443, 0.7846, 0.5944], ["O", 0.8744, 0.4582, 0.6505], ["Zr", 0.5513, 0.2707, 0.5129], ["Y", 0.5663, 0.683, 0.7264], ["Y", 0.001, 0.784, 0.5258], ["Y", 0.7001, 0.8653, 0.6353], ["Y", 0.3286, 0.2081, 0.7279], ["O", 0.2009, 0.3145, 0.5006], ["O", 0.5816, 0.6595, 0.9705], ["O", 0.3338, 0.5677, 0.8624], ["Y", 0.9002, 0.9853, 0.7557], ["O", 0.5914, 0.1233, 0.4795], ["O", 0.4475, 0.4133, 0.4867], ["O", 0.1628, 0.1849, 0.6848], ["O", 0.8736, 0.1848, 0.5102], ["O", 0.9016, 0.2138, 0.6298], ["Y", 0.6543, 0.7446, 0.9127], ["O", 0.3501, 0.0163, 0.589], ["O", 0.3546, 0.4111, 0.7146], ["O", 0.1858, 0.8181, 0.5118], ["O", 0.8665, 0.6674, 0.4996], ["O", 0.0542, 0.9114, 0.5731], ["O", 0.6514, 0.3589, 0.7937], ["Y", 0.5272, 0.1921, 0.8308], ["Y", 0.3696, 0.8902, 0.6428], ["Y", 0.9554, 0.0291, 0.6189], ["O", 0.1227, 0.423, 0.8325], ["O", 0.9206, 0.998, 0.9065], ["O", 0.6632, 0.9384, 0.9334], ["Y", 0.5807, 0.7321, 0.5267], ["O", 0.5126, 0.2643, 0.7218], ["O", 0.0218, 0.6574, 0.5801], ["Zr", 0.2744, 0.1744, 0.9181], ["O", 0.6419, 0.1891, 0.5611], ["O", 0.2133, 0.5615, 0.5179], ["O", 0.3632, 0.9765, 0.477], ["O", 0.9944, 0.6788, 0.8054], ["Zr", 0.9651, 0.835, 0.9118], ["O", 0.4145, 0.2715, 0.5534], ["O", 0.3824, 0.7639, 0.7037], ["O", 0.6064, 0.0138, 0.8495], ["O", 0.2848, 0.8132, 0.805], ["O", 0.4564, 0.5814, 0.7738], ["O", 0.6952, 0.3717, 0.5072], ["O", 0.9034, 0.4253, 0.5641], ["Zr", 0.3013, 0.4024, 0.8482], ["Zr", 0.0455, 0.5181, 0.7867], ["Zr", 0.0704, 0.7763, 0.627], ["O", 0.4161, 0.5631, 0.5636], ["Zr", 0.4966, 0.4154, 0.7646], ["O", 0.0166, 0.9715, 0.8175], ["Y", 0.371, 0.9174, 0.7552], ["O", 0.2262, 0.0757, 0.7653], ["O", 0.5897, 0.4813, 0.7126], ["O", 0.0871, 0.7587, 0.9553], ["Y", 0.7971, 0.683, 0.817], ["Zr", 0.6751, 0.4268, 0.8644], ["O", 0.2592, 0.7615, 0.6044], ["O", 0.6198, 0.4462, 0.6248], ["O", 0.5586, 0.9925, 0.6505], ["O", 0.3312, 0.0158, 0.6964], ["Y", 0.9955, 0.3414, 0.8827], ["Y", 0.7816, 0.4894, 0.7102], ["O", 0.5322, 0.8162, 0.7791], ["Zr", 0.8278, 0.2819, 0.788], ["Zr", 0.1086, 0.8216, 0.8101], ["Y", 0.2124, 0.0045, 0.5422], ["O", 0.3693, 0.3058, 0.795], ["O", 0.615, 0.2364, 0.6482], ["O", 0.9225, 0.2132, 0.8407], ["O", 0.1151, 0.1551, 0.5811], ["Zr", 0.1969, 0.2617, 0.6255], ["O", 0.9676, 0.0524, 0.6912], ["Zr", 0.3126, 0.4221, 0.5332], ["Zr", 0.0195, 0.4972, 0.6166], ["O", 0.8476, 0.4454, 0.8382]]}, "structure_after_r2scan": {"lattice_angstrom": [[11.355, 0.0, 0.0], [0.0, 11.355, 0.0], [0.0, 0.0, 31.769]], "sites_fractional": [["Ga", 0.0065, 0.9966, 0.4479], ["In", 0.2188, 0.2035, 0.4475], ["Ga", 0.9825, 0.48, 0.4307], ["In", 0.2989, 0.8021, 0.4568], ["Ga", 0.4923, 0.0112, 0.4473], ["In", 0.7931, 0.2592, 0.4565], ["Ga", 0.5273, 0.5016, 0.4486], ["In", 0.7723, 0.7721, 0.4559], ["P", 0.1219, 0.3627, 0.3994], ["P", 0.3863, 0.1367, 0.4012], ["P", 0.1263, 0.8691, 0.4052], ["P", 0.3931, 0.6325, 0.4093], ["P", 0.6299, 0.3632, 0.4052], ["P", 0.8926, 0.125, 0.4033], ["P", 0.6147, 0.8739, 0.4068], ["P", 0.8867, 0.6398, 0.4015], ["Ga", 0.9984, 0.2474, 0.3553], ["In", 0.2512, 0.0004, 0.3581], ["Ga", 0.0089, 0.7554, 0.3569], ["In", 0.2593, 0.5086, 0.3601], ["Ga", 0.5059, 0.2576, 0.3573], ["In", 0.7475, 0.9998, 0.3597], ["Ga", 0.5024, 0.7502, 0.3596], ["In", 0.7491, 0.5007, 0.3585], ["P", 0.1144, 0.125, 0.3127], ["P", 0.3856, 0.375, 0.3127], ["P", 0.1144, 0.625, 0.3127], ["P", 0.3856, 0.875, 0.3127], ["P", 0.6144, 0.125, 0.3127], ["P", 0.8856, 0.375, 0.3127], ["P", 0.6144, 0.625, 0.3127], ["P", 0.8856, 0.875, 0.3127], ["Ga", 0.0, 0.0, 0.2681], ["In", 0.25, 0.25, 0.2681], ["Ga", 0.0, 0.5, 0.2681], ["In", 0.25, 0.75, 0.2681], ["Ga", 0.5, 0.0, 0.2681], ["In", 0.75, 0.25, 0.2681], ["Ga", 0.5, 0.5, 0.2681], ["In", 0.75, 0.75, 0.2681], ["P", 0.1144, 0.375, 0.2234], ["P", 0.3856, 0.125, 0.2234], ["P", 0.1144, 0.875, 0.2234], ["P", 0.3856, 0.625, 0.2234], ["P", 0.6144, 0.375, 0.2234], ["P", 0.8856, 0.125, 0.2234], ["P", 0.6144, 0.875, 0.2234], ["P", 0.8856, 0.625, 0.2234], ["Ga", 0.0, 0.25, 0.1787], ["In", 0.25, 0.0, 0.1787], ["Ga", 0.0, 0.75, 0.1787], ["In", 0.25, 0.5, 0.1787], ["Ga", 0.5, 0.25, 0.1787], ["In", 0.75, 0.0, 0.1787], ["Ga", 0.5, 0.75, 0.1787], ["In", 0.75, 0.5, 0.1787], ["P", 0.1144, 0.125, 0.134], ["P", 0.3856, 0.375, 0.134], ["P", 0.1144, 0.625, 0.134], ["P", 0.3856, 0.875, 0.134], ["P", 0.6144, 0.125, 0.134], ["P", 0.8856, 0.375, 0.134], ["P", 0.6144, 0.625, 0.134], ["P", 0.8856, 0.875, 0.134], ["Ga", 0.9949, 0.0052, 0.0871], ["In", 0.2428, 0.2551, 0.089], ["Ga", 0.993, 0.4993, 0.0872], ["In", 0.2441, 0.7563, 0.0909], ["Ga", 0.5011, 0.0008, 0.0905], ["In", 0.7564, 0.2453, 0.0842], ["Ga", 0.5041, 0.4941, 0.09], ["In", 0.7506, 0.7476, 0.0871], ["P", 0.1065, 0.3767, 0.0414], ["P", 0.372, 0.114, 0.0488], ["P", 0.1105, 0.8794, 0.0447], ["P", 0.3861, 0.6272, 0.0524], ["P", 0.6046, 0.361, 0.0408], ["P", 0.8856, 0.1179, 0.0331], ["P", 0.6152, 0.8824, 0.0447], ["P", 0.8684, 0.6067, 0.0381], ["Ga", 0.023, 0.2386, 0.9899], ["In", 0.2525, 0.9932, 0.9965], ["Ga", 0.9839, 0.755, 0.0059], ["In", 0.2592, 0.502, 0.0069], ["Ga", 0.4514, 0.2459, 1.0], ["In", 0.754, 0.9668, 0.9874], ["Ga", 0.4839, 0.758, 0.0074], ["In", 0.6837, 0.511, 0.9893], ["O", 0.4265, 0.1496, 0.9531], ["O", 0.1089, 0.0846, 0.4832], ["O", 0.8179, 0.7324, 0.8882], ["O", 0.9109, 0.4056, 0.4747], ["Y", 0.2665, 0.5703, 0.6955], ["O", 0.4112, 0.7399, 0.5077], ["Y", 0.0239, 0.2626, 0.532], ["O", 0.3809, 0.8501, 0.9765], ["O", 0.7302, 0.6272, 0.7545], ["O", 0.2881, 0.5993, 0.9526], ["O", 0.4905, 0.0455, 0.7696], ["O", 0.7416, 0.0968, 0.7916], ["Y", 0.6197, 0.1079, 0.7058], ["Y", 0.7531, 0.3061, 0.6085], ["O", 0.0938, 0.8021, 0.876], ["Zr", 0.4916, 0.3632, 0.6733], ["O", 0.4781, 0.3871, 0.8438], ["Y", 0.4647, 0.9762, 0.915], ["O", 0.969, 0.17, 0.7598], ["O", 0.68, 0.8559, 0.5061], ["O", 0.2571, 0.9789, 0.9282], ["O", 0.4429, 0.7841, 0.892], ["O", 0.6313, 0.4646, 0.9246], ["O", 0.0991, 0.3648, 0.6573], ["Y", 0.7811, 0.0736, 0.8647], ["O", 0.1451, 0.9024, 0.6544], ["O", 0.1005, 0.6036, 0.6559], ["Y", 0.4228, 0.4896, 0.9255], ["O", 0.1487, 0.2303, 0.8703], ["O", 0.1597, 0.3777, 0.5808], ["Y", 0.9557, 0.2498, 0.6921], ["Zr", 0.6293, 0.9337, 0.7904], ["O", 0.78, 0.855, 0.806], ["O", 0.3612, 0.2454, 0.6453], ["Zr", 0.295, 0.6787, 0.5492], ["Y", 0.0835, 0.1329, 0.8135], ["O", 0.3152, 0.3398, 0.9065], ["O", 0.6084, 0.616, 0.8528], ["O", 0.0574, 0.8709, 0.7475], ["O", 0.7013, 0.9383, 0.7272], ["O", 0.6779, 0.5575, 0.5661], ["O", 0.9025, 0.8181, 0.6421], ["O", 0.1593, 0.1593, 0.9721], ["O", 0.7744, 0.9718, 0.5919], ["O", 0.6659, 0.2356, 0.8714], ["Y", 0.7427, 0.0263, 0.5277], ["Zr", 0.5559, 0.5864, 0.6167], ["O", 0.7682, 0.2378, 0.7188], ["O", 0.4207, 0.5251, 0.6524], ["Zr", 0.1243, 0.9944, 0.707], ["O", 0.3953, 0.3913, 0.9844], ["O", 0.6434, 0.5855, 0.4776], ["O", 0.1529, 0.5559, 0.7493], ["O", 0.9623, 0.311, 0.9441], ["Y", 0.4189, 0.6813, 0.8316], ["O", 0.3757, 0.1074, 0.8706], ["Y", 0.2464, 0.7697, 0.9255], ["O", 0.905, 0.4124, 0.7494], ["O", 0.6493, 0.6661, 0.6679], ["O", 0.862, 0.8242, 0.9749], ["O", 0.91, 0.9003, 0.4808], ["Y", 0.4867, 0.1247, 0.606], ["Zr", 0.79, 0.5013, 0.5213], ["O", 0.5579, 0.7601, 0.5974], ["O", 0.878, 0.4366, 0.6509], ["Zr", 0.5466, 0.2573, 0.5135], ["Y", 0.5489, 0.6682, 0.7301], ["Y", 0.0006, 0.7661, 0.5249], ["Y", 0.6946, 0.8491, 0.6394], ["Y", 0.3121, 0.195, 0.7282], ["O", 0.198, 0.301, 0.5015], ["O", 0.5736, 0.6563, 0.9713], ["O", 0.3136, 0.5476, 0.8645], ["Y", 0.8825, 0.973, 0.7556], ["O", 0.5891, 0.1093, 0.4812], ["O", 0.4439, 0.4002, 0.4877], ["O", 0.148, 0.1675, 0.6842], ["O", 0.8667, 0.1666, 0.5101], ["O", 0.8935, 0.1977, 0.6285], ["Y", 0.6345, 0.7363, 0.9118], ["O", 0.3379, 0.0069, 0.5912], ["O", 0.3445, 0.3969, 0.7169], ["O", 0.1864, 0.8047, 0.5125], ["O", 0.8554, 0.6554, 0.5033], ["O", 0.0465, 0.8929, 0.5735], ["O", 0.6469, 0.343, 0.7936], ["Y", 0.5083, 0.171, 0.8301], ["Y", 0.3566, 0.8801, 0.6455], ["Y", 0.9467, 0.012, 0.6193], ["O", 0.1013, 0.4228, 0.8295], ["O", 0.8915, 0.9917, 0.9108], ["O", 0.6422, 0.9232, 0.9364], ["Y", 0.5846, 0.7102, 0.5286], ["O", 0.5003, 0.2474, 0.7264], ["O", 0.0175, 0.6396, 0.5794], ["Zr", 0.2623, 0.1664, 0.9177], ["O", 0.6357, 0.1789, 0.5627], ["O", 0.2133, 0.5511, 0.5192], ["O", 0.3602, 0.968, 0.4777], ["O", 0.9794, 0.6679, 0.8059], ["Zr", 0.9454, 0.8286, 0.9141], ["O", 0.4109, 0.2614, 0.5554], ["O", 0.3724, 0.7508, 0.7046], ["O", 0.5959, 0.999, 0.8505], ["O", 0.2624, 0.7999, 0.8067], ["O", 0.4333, 0.5669, 0.7749], ["O", 0.6913, 0.354, 0.5059], ["O", 0.9005, 0.4052, 0.5641], ["Zr", 0.2766, 0.381, 0.8476], ["Zr", 0.0255, 0.5111, 0.7822], ["Zr", 0.0629, 0.7591, 0.6265], ["O", 0.4166, 0.5507, 0.5658], ["Zr", 0.4791, 0.3998, 0.7706], ["O", 0.9966, 0.9687, 0.8196], ["Y", 0.3539, 0.9027, 0.7572], ["O", 0.2087, 0.0595, 0.7659], ["O", 0.5767, 0.4666, 0.7197], ["O", 0.0709, 0.7509, 0.9564], ["Y", 0.7816, 0.6626, 0.8199], ["Zr", 0.6551, 0.4124, 0.8628], ["O", 0.255, 0.7498, 0.6049], ["O", 0.6371, 0.4396, 0.6402], ["O", 0.5453, 0.9772, 0.6518], ["O", 0.3176, 0.0019, 0.6987], ["Y", 0.9737, 0.3491, 0.8801], ["Y", 0.7592, 0.5044, 0.7016], ["O", 0.5129, 0.8004, 0.7823], ["Zr", 0.8102, 0.2651, 0.7807], ["Zr", 0.0868, 0.8141, 0.8118], ["Y", 0.2044, 0.9895, 0.543], ["O", 0.3373, 0.2844, 0.7944], ["O", 0.6009, 0.2232, 0.6493], ["O", 0.9057, 0.2149, 0.839], ["O", 0.106, 0.1375, 0.5813], ["Zr", 0.1917, 0.2429, 0.6258], ["O", 0.9527, 0.0349, 0.6909], ["Zr", 0.3077, 0.4084, 0.5338], ["Zr", 0.0198, 0.4788, 0.6152], ["O", 0.8244, 0.4571, 0.8455]]}, "definitions": "The barrier for holes is the channel's valence edge less the insulator's, and that for electrons is the insulator's conduction edge less the channel's. By our own rule, the glass's valence edge passes over one filled level for every 20 anions, which in oxides usually puts it 0.2 to 0.7 eV under the highest, and with nitrogen can put it further. Its conduction edge passes over up to as many empty levels that are spread over fewer than ten atoms.", "run_times": ["r²SCAN and HSE06 on the channel's crystal in our DFT code (8 atoms): 85 s on 16 vCPUs (Intel Xeon).", "melt, quench and vibrations of the glass with PET-MAD, 6 runs (100 atoms): 1,414 to 1,990 s each on 4 vCPUs (AMD EPYC).", "r²SCAN relaxation of the glass in our DFT code, 6 runs (100 atoms): 198 to 527 s each on 16 vCPUs (AMD EPYC, Intel Xeon).", "levels of the glass in our DFT code, once with HSE06 and twice with dielectric-dependent PBE0, 6 runs (100 atoms): 188 to 588 s each on 16 vCPUs (AMD EPYC, Intel Xeon).", "melt and quench of the insulator on the channel with PET-MAD, 10 runs (227 atoms): 833 to 1,449 s each on 16 vCPUs (AMD EPYC).", "r²SCAN relaxation of the stack in our DFT code, 10 runs (227 atoms): 212 to 388 s each on 16 vCPUs (AMD EPYC, Intel Xeon)."]}